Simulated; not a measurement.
{"formula": "AgAuTe4", "space_group": "P2/c", "property": "the elastic constants, and the bulk, shear and Young's moduli", "method": {"name": "small strains, starting from the crystal as relaxed in optB86b-vdW", "program": "VASP 6.6.1", "run_in": "optB86b-vdW", "as_run": ["VASP strained the relaxed crystal, in optB86b-vdW."], "in_general": "The cell is strained slightly along each independent direction, its atoms are relaxed, and the elastic constants are read from the stresses, in the ground state's own method and magnetic order. The moduli are Hill's means for a dense polycrystal at 0 K. They say how a perfect crystal gives at first, and nothing of when it yields or breaks. Our DFT code, VASP or ABINIT gives the forces and stresses, and our own scripts fit the constants to them. Outside our DFT code they also relax the atoms, and they correct VASP's stress for its cutoff."}, "notes": ["VASP strained the relaxed crystal, in optB86b-vdW."], "values": {"bulk_modulus_in_GPa": 38, "shear_modulus_in_GPa": 22, "Young's_modulus_in_GPa": 54}, "structure": {"cell": {"a": 8.934, "b": 4.44, "c": 10.22, "beta": 124.32}, "sites": [["Ag", "2e", 0, 0.012, 0.25], ["Au", "2b", 0.5, 0.5, 0], ["Te", "4g", 0.1979, 0.4772, 0.2019], ["Te", "4g", 0.3105, 0.0808, 0.0486]], "relaxed_in": "optB86b-vdW", "starting_structure": "a measured one from the Crystallography Open Database"}, "notes_on_the_results": {"notes": ["Elastic constants in GPa (atoms relaxed under strains of about 2%, x along a and y in the plane of a and b): C₁₁ = 63.2, C₁₂ = 30.6, C₁₃ = 22.9, C₂₂ = 49.3, C₂₃ = 17.8, C₃₃ = 93.0, C₄₄ = 17.2, C₅₅ = 26.2, C₆₆ = 33.6, C₁₅ = −5.8, C₂₅ = −7.9, C₃₅ = 12.1, C₄₆ = −8.6.", "A polycrystal, by Hill's mean: bulk modulus 37.7 GPa, shear modulus 21.6 GPa, Young's modulus 54.5 GPa, Poisson's ratio 0.26."]}, "run_times": {"this_calculation": ["The learned potential PET-OMat, finite-difference Hessian to precondition DFT's relaxation, 8 runs (12 atoms): 12 to 13 s each on 4 vCPUs (AMD EPYC), summing to 98 s.", "VASP, optB86b-vdW relaxation in a fixed cell for the elastic constants, 8 runs (12 atoms, 637 k-points): from 24 min (3 steps) to 85 min (4 steps) on 16 vCPUs, summing to 6.7 h.", "Together these used 108 vCPU-hours."]}}